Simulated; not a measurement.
{"formula": "TmAuSn", "space_group": "F-43m", "property": "band gap", "method": {"name": "HSE06, without phonons or spin–orbit coupling", "program": "our DFT code", "known_error": "In our tests on six semiconductors with 4f electrons in the core, HSE06's gap was narrower than the measured one, mostly an edge of absorption, by 0.35 eV on average and by up to 0.6."}, "notes": ["Real 4f levels can lie within the gap, and absorb light below it.", "Spin–orbit coupling, which is left out, may narrow this gap.", "The remaining notes are on the crystal's structure and ground state.", "Tm is calculated as trivalent, with its 4f electrons held in the core, so their moment and levels are left out. Its PAW file is pslibrary's, regenerated with an added f projector that was set by agreement with VASP.", "The ground state's values with spin–orbit coupling are our DFT code's without it, plus the changes that VASP finds in r²SCAN, since our DFT code can't add it with our PAW files that hold 4f electrons in the core."], "values": {"band_gap_eV": 0.18, "gap_type": "indirect", "valence_top_at": "Γ", "conduction_bottom_at": "X", "least_direct_gap_eV": 1.47, "least_direct_gap_at": "Γ", "band_gap_with_spin_orbit_eV": null}, "structure": {"cell": {"a": 6.619}, "sites": [["Tm", "4a", 0, 0, 0], ["Au", "4c", 0.25, 0.25, 0.25], ["Sn", "4b", 0.5, 0.5, 0.5]], "relaxed_in": "r²SCAN", "starting_structure": "a measured one from the Crystallography Open Database"}, "ground_state": {"method": "r²SCAN", "program": "our DFT code", "energy_above_hull_meV_per_atom": 0, "band_gap_eV": 0.1, "band_gap_with_spin_orbit_eV": 0.0, "magnetic_order_without_4f_moments": "none"}, "notes_on_the_results": {"notes": ["The gap with spin–orbit coupling isn't calculated, since our PAW files with 4f electrons in the core are only scalar-relativistic. The change that VASP finds in the ground state's gap can't stand in for it, since that gap is closed or may be inverted."]}, "run_times": {"this_property": ["Our DFT code, HSE06 single point (3 atoms, 6×6×6 k-mesh): 10 s on 16 vCPUs (AMD EPYC)."]}}